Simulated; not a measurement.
{"formula": "Na3ScNp2S6", "space_group": "C2/m", "property": "relaxed structure and formation energy", "method": {"name": "r²SCAN", "program": "dft", "known_error": "On compounds of Pa to Cm in our tests, with or without rVV10, it missed over 50 measured formation enthalpies by 0.07 to 0.08 eV per atom and 147 volumes by 2.2% on average."}, "notes": ["A learned potential took the relaxation's first steps, and DFT finished it. No distortion of lower symmetry was looked for, except any that an order of spins or orbitals brings, so the crystal may be unstable against one.", "The values with spin–orbit coupling rest on a further run, with no atom moved and the spins started along c. All the others leave it out. With Pa to Cm we haven't tested the coupling's effect on the formation energy against measurement, and it can differ much between functionals and between programs.", "The hull is built from a list of measured and predicted phases of these elements, in the same method. Most of those were relaxed by a learned potential and then loosely by DFT, which in a few left the potential's cell as it was.", "In our tests the cohesive energies of 22 transition metals missed by 0.4 eV per atom on average, and a compound carries its elements' errors in proportion.", "In our tests the cohesive energies of Th to Cm missed by up to 1 eV per atom.", "A label such as Na1 counts that element's sites, in the structure's order.", "The formation energy is relative to bcc Na, hcp Sc (ferromagnetic in r²SCAN, unlike the real metal; the moments lower that metal by about 40 meV per Sc atom), α-Np and orthorhombic S₈.", "Our list of phases has no other structure of this formula, so none was compared.", "A partly filled 5f shell has several states in r²SCAN, and a calculation can end in one that is up to 0.1 eV per atom above the lowest, with another gap and another ranking of the magnetic orders.", "The moments on neptunium are the spins alone, without the orbital moment, which opposes the spin and is usually as large or larger. The real moments on neptunium, and their order, may be quite different, or they may vanish.", "Neptunium has no stable isotope, so this crystal is radioactive.", "Its two gaps alone don't show whether spin–orbit coupling has inverted the bands.", "With spin–orbit coupling a gap in r²SCAN is usually too narrow, unless the bands are inverted, so it needn't be nearer the real one than the gap without.", "r²SCAN can choose the wrong magnetic order, or give one to a crystal that really has none."], "caution": "Some of these results are doubtful; see the notes after them.", "structure": {"cell": {"a": 6.915, "b": 11.983, "c": 6.988, "beta": 109.32}, "sites": [["Na", "2a", 0, 0, 0], ["Na", "4g", 0, 0.3334, 0], ["Sc", "2d", 0, 0.5, 0.5], ["Np", "4h", 0, 0.1667, 0.5], ["S", "4i", 0.2605, 0, 0.725], ["S", "8j", 0.2335, 0.3424, 0.7275]], "relaxed_in": "r²SCAN", "before_relaxation": {"source": "a calculated one from the Alexandria database", "space_group": "C2/m", "cell": {"a": 6.813, "b": 11.807, "c": 7.037, "beta": 108.85}, "sites": [["Na", "2a", 0, 0, 0], ["Na", "4g", 0, 0.3335, 0], ["Sc", "2d", 0, 0.5, 0.5], ["Np", "4h", 0, 0.1667, 0.5], ["S", "4i", 0.2524, 0, 0.7227], ["S", "8j", 0.2358, 0.339, 0.7242]]}}, "values": {"formation_energy_eV_per_atom": -1.944, "energy_above_hull_meV_per_atom": 13, "cohesive_energy_eV_per_atom": 4.75, "band_gap_eV": 0.52, "gap_is_direct": false, "least_direct_gap_eV": 0.77, "density_g_per_cm3": 4.74, "volume_Å3_per_atom": 22.77, "magnetic_order": "ferromagnetic", "kind_of_order_is_decided_in_this_method": false, "net_moment_μB_per_formula_unit": 8.0, "formation_energy_with_spin_orbit_eV_per_atom": -1.914, "band_gap_with_spin_orbit_eV": 0.34, "dimensions_of_bonding": 3, "is_polar": false, "nearest_neighbours_Å": {"Sc–S": 2.63, "Np–S": 2.8, "Na–S": 2.88}, "neighbours": {"Na1": "6 S (4 at 2.88 and 2 at 3.04 Å) [NaS₆ octahedron, angles 82 to 98°]", "Na2": "6 S (4 at 2.88 and 2 at 3.02 Å) [NaS₆ octahedron, angles 82 to 95°]", "Sc": "6 S (2 at 2.63 and 4 at 2.65 Å) [ScS₆ octahedron]", "Np": "6 S (2 at 2.80 and 4 at 2.81 Å) [NpS₆ octahedron, angles 82 to 94°]", "S1": "1 Sc at 2.63 Å, 2 Np at 2.80 Å and 3 Na (2 at 2.88 and 1 at 3.04 Å)", "S2": "1 Sc at 2.65 Å, 2 Np at 2.81 Å and 3 Na (2 at 2.88 and 1 at 3.02 Å)"}, "shortest_distances_of_other_pairs_Å": {"Na–Na": 3.99, "Np–Np": 3.99, "Sc–Np": 3.99}, "lowest_mixture_of_other_formulas": [{"formula": "NaNpS2", "space_group": "R-3m", "share_of_atoms": 0.667, "formation_energy_eV_per_atom": -1.927, "structure_is_from": "OQMD"}, {"formula": "NaScS2", "space_group": "R-3m", "share_of_atoms": 0.333, "formation_energy_eV_per_atom": -2.018, "structure_is_from": "the Materials Project"}], "energy_above_that_mixture_meV_per_atom": 13}, "notes_on_the_results": {"notes": ["Through its 6 S, each Na shares edges with 6 Na, 2 Sc and 4 Np, and corners with 2 Sc and 4 Np. Through its 6 S, Sc shares edges with 6 Na and 6 Np, and corners with 6 Na. Through its 6 S, Np shares edges with 6 Na, 3 Sc and 3 Np, and corners with 6 Na.", "The magnetic order is undecided, since the lowest states are too close to rank with confidence.", "The gap depends on the order: in r²SCAN and on the same k-points, another state, with opposed spins and no net moment, has a gap that is 0.13 eV wider.", "The band gap is indirect, from Γ to the zone-boundary point k = (0, 1, 0). Both edges of the gap belong to the majority spin. The least direct gap within one spin lies at the zone-boundary point k = (0, 1, 0). r²SCAN puts the filled 5f levels of neptunium too high and the empty ones too low, so the real gap may be much wider than r²SCAN's. Here k is in the reciprocal axes of the conventional cell.", "A run with spin–orbit coupling can settle in several states, so it was started both afresh and from the saved density of a run without the coupling. The start from the density gives the values with the coupling, since it ended 159 meV per Np atom below the fresh start, which had no gap, or one under 0.05 eV. These starts can't rule out a still lower state. Each run that read the density was on the DFT code, and its time includes a repeat of the run that saved it."]}, "run_times": {"relaxation_and_ground_state": ["The learned potential PET-OMat, first guess at the structure, which DFT may not use (12 atoms): 7 s on 4 vCPUs (Intel Xeon).", "r²SCAN single point, 4 runs (12 atoms, spin-polarised): from 2.5 min (36 k-points) to 2.6 min (80 k-points, light settings) on 4 vCPUs (Intel Xeon), summing to 10 min.", "r²SCAN single point, 16 runs (spin-polarised): from 26 s (24 atoms, 40 k-points, light settings) to 8.0 min (12 atoms, 192 k-points) on 16 vCPUs (Intel Xeon), summing to 33 min.", "r²SCAN relaxation, 4 runs (spin-polarised): from 66 s (24 atoms, 40 k-points, 5 steps) to 3.8 min (24 atoms, 40 k-points, 2 steps) on 16 vCPUs, summing to 7.8 min.", "r²SCAN single point with band energies, 2 runs (12 atoms, 160 k-points, spin-polarised): 4.0 min (bands at 35 k-points) and 5.6 min (bands at 150 k-points) on 16 vCPUs (Intel Xeon).", "r²SCAN single point with band energies (12 atoms, 45 k-points, bands at 13 k-points, spin-polarised): 6.0 min on 4 vCPUs (Intel Xeon).", "r²SCAN+SOC single point with band energies (12 atoms, 45 k-points, bands at 13 k-points): 2.0 min on 16 vCPUs (Intel Xeon).", "r²SCAN+SOC single point with band energies, 2 runs (12 atoms, 45 k-points): 18 min (bands at 13 k-points) and 29 min (with a search for the band edges over many further k-points) on 4 vCPUs (Intel Xeon).", "Together these used 18 vCPU-hours."]}}